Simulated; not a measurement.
{"property": "capture of carriers at a defect's level", "host": "zinc-blende GaAs", "formula": "GaAs", "space_group": "F-43m", "defect": "As on a site of Ga next to Ga on a site of As", "symbol": "As_Ga–Ga_As", "level": "(+1/0)", "series": ["Capture at the levels of As_Ga–Ga_As in zinc-blende GaAs", "Capture at the (+1/0) level of As_Ga in zinc-blende GaAs, alone and with a neighbouring defect", "Capture at the (+1/0) level of Ga_As in zinc-blende GaAs, alone and with a neighbouring defect"], "method": "Every value is calculated by DFT, and not measured, in our plane-wave PAW DFT code. Each is under its method's name: the screened hybrid HSE06; DD-r²SCAN, which is r²SCAN with a share of 1/ε∞ = 0.086 of unscreened exact exchange; the middle-range hybrid HISS; or plain r²SCAN, whose gap is too narrow. The cell has 216 sites, on r²SCAN's lattice, with one mean-value k-point and smooth cutoffs centred on 300 eV (HSE06 and HISS) and 360 eV (DD-r²SCAN and r²SCAN). The defect's runs and the band edges take large frozen cores for As. Each charge's start came from a search of many sites, shapes and spins in r²SCAN and HSE06, on an earlier build. HSE06 relaxed those starts. To find two states that a downhill path joins, one charge's structure is then given the other charge and relaxed. Each method relaxed both states at those spins, and followed each along the line through the minima, with closed shells kept unpolarised. Lower electronic states were searched for at both minima's structures, and not at the other points. The points take a looser SCF tolerance than the default, which moved a test's energy by under 0.2 meV. Where the carrier leaves its orbital on the defect, the difference of the two curves is extended as a straight line. Levels have Kumagai and Oba's correction (Phys. Rev. B 89, 195205), and count from that method's own band edges. The ions beyond the cell are added, as a second vibration that a point charge displaces, to the relaxation energies, Huang–Rhys factors, light, barriers and cross-sections. Cross-sections follow Alkauskas, Yan and Van de Walle (Phys. Rev. B 90, 075202), on each method's anharmonic curves. All take HSE06's electron–phonon coupling with the bands within 26 meV of the edge, uncorrected for the cell's charge, and a point charge's Sommerfeld factor at HSE06's harmonic mean mass. That analysis is by our own code. There is no spin–orbit coupling, dispersion term, vibrational entropy or narrowing of the gap by vibrations.", "lab_check": {"result": "This kind missed most of the marks that were set before it was compared with measurements. Only its levels passed. The figures are HSE06's, mostly for Si, Ge and GaN, and no gate oxide or silicon nitride was checked.", "levels": "Passed in HSE06 and DD-r²SCAN, and missed in the other two. 55 of 57 were found, and missed by 0.13 eV on average (10% of the gap), and by up to 0.67. DD-r²SCAN's missed by 0.13, HISS's by 0.18 and r²SCAN's by 0.28. Differences within a host missed by 0.14 eV, which is 90% of their mean size, though those over 0.2 eV had the right sign in 93% of pairs. The only three in oxides (Ga₂O₃ and ZnO) were all about 0.4 eV too shallow (34 to 71% of their depth). HSE06's gaps of GaN and AlN are 8% too narrow, and the other hybrids' 5 to 16% too wide. Oxides' gaps may be further off.", "relaxation_energies": "Missed. 20 were too large by 0.17 eV on average (53% of the measured mean), as an offset and not a factor, and the other hybrids' were larger still. In GaN about 0.07 eV of that comes from how the measured ones are defined. Changes within a host were good to 28%, and those over 0.1 eV had the right sign in 96% of pairs. Ten phonon energies were 37% too low, largely as they leave out the ions beyond the cell.", "light": "Missed. All 16 energies were too low, by 0.45 eV on average (17%; DD-r²SCAN's missed by 12% and HISS's by 11%) and by up to 1.3 in ZnO, though changes over 0.2 eV within a host all had the right sign. Ten widths in GaN were within 11% on average, but their order was unreliable.", "cross_sections": "Missed badly. 30 of 44 got a value. The 16 that release under three times their relaxation energy were off by a median factor of 10, and by up to 10⁵. The other 14 were off by a median factor of about 6,000, and by up to 10¹⁰ or more, nearly all too low, as were all 7 at attractive centres.", "barriers": "Missed. The cross-sections' own had a value for only 11, which missed by 0.02 eV on average, or as much as their size. Of the 16 classical barriers on the curves, 8 were under 0.1 eV, and the rest were 0.12 to 2.3 eV. So a high barrier or a small cross-section here doesn't show that the real capture is slow."}, "known_error": "A random sample, of 69 levels of 25 defects, was repeated in HSE06 in a cell about twice as large, at one k-point. In gaps over 2 eV the levels moved by 0.3% of the gap on average, the relaxation energies by 1.5% of their mean and the barriers by 5% of theirs. In narrower gaps those were 1.3%, 7% and 27%, the last mostly in a few cases. Cross-sections typically moved under twofold, but at worst by over 10⁵ (in Ge). By the later, fuller set of those repeats, about one in nine distances between the minima, and one in seven Huang–Rhys factors, moved by 10% or more. Searching 26 crossings in all coordinates changed their barriers by about 20% of their mean, and lowered 5 by over 0.1 eV. In a small cell, VASP's HSE06 repeated 172 sums of the two relaxation energies to 0.3% of their mean in the wider gaps, and to 0.5% in the narrower. In one more it ended in another electronic state, and was 55% higher. A barrier that rests on an extended curve is rough. Searching 61 defects again, with three times the random moves, found a lower state at 7 of their 183 stable charges (4%).", "definitions": "Q is the mass-weighted distance along the straight line from the higher charge's minimum (x = 0) to the lower's (x = 1). A charge's relaxation energy is its energy at the other's structure above its own minimum. Its phonon energy is from the cell's curvature along Q about that minimum, and its Huang–Rhys factor counts the phonons in its relaxation. A barrier on the curves is the least classical energy at which the two states meet, with the carrier at its band's edge. Tunnelling or a crossing off the line can make a real activation energy far lower, and a repulsive centre's field adds to it. Marcus's is (released − λ)²/4λ, for the mean relaxation energy λ, where the two are within twofold. A capture is inverted if it releases more than the final charge's relaxation energy. Light's energies are vertical ones, between the level and that band's edge. They're given where they lie in the gap and both charges keep the carrier on the defect, and don't show that it glows. A width is at half height, for a Gaussian. It takes one vibration along the line for all those in the cell, and so is narrower than they would give wherever soft and stiff ones both take part. A cross-section is for direct capture by many phonons alone, into one final structure, and is the coefficient over √(3kT/m), with the density-of-states mass. It leaves out capture through excited or hydrogen-like states, other vibrations, Auger capture and light, so a real one can be far larger. The carrier is taken to be in its band, though many oxides trap holes by themselves. A host's atom between the sites, with an empty site beside it, has sometimes just swung aside by about 1 Å, with its bonds whole. A small v is a vacancy.", "notes_with_values_in_HSE06_unless_they_name_another_method": ["Some of these results are doubtful; see the notes after them."], "band_gap_eV": {"HSE06": 1.35, "DD-r²SCAN": 1.35, "HISS": 1.72, "r²SCAN": 0.96}, "level_above_valence_band_eV": {"HSE06": 0.18, "DD-r²SCAN": 0.19, "HISS": 0.27, "r²SCAN": 0.04}, "distance_between_the_minima_u½Å": {"HSE06": 2.42, "DD-r²SCAN": 2.2, "HISS": 2.42, "r²SCAN": 1.9}, "longest_move_of_an_atom_Å": {"HSE06": 0.12, "DD-r²SCAN": 0.11, "HISS": 0.13, "r²SCAN": 0.1}, "part_of_each_relaxation_energy_from_ions_beyond_the_cell_eV": 0.01, "states": [{"charge": 1, "net_spin_μB": 1, "structure_in_HSE06": "One As lies on a 4-fold site of Ga, with 3 As at 2.47 Å and 1 Ga at 2.52 Å. One Ga lies on a 4-fold site of As, with 3 Ga at 2.40 to 2.49 Å and 1 As at 2.52 Å. Those two atoms are 2.52 Å apart.", "relaxation_is_a_rough_one_from_an_extended_curve_in": "DD-r²SCAN", "relaxation_energy_eV": {"HSE06": 0.16, "DD-r²SCAN": 0.14, "HISS": 0.2, "r²SCAN": 0.09}, "phonon_energy_meV": {"HSE06": 15, "DD-r²SCAN": 15, "HISS": 17, "r²SCAN": 14}, "Huang_Rhys_factor": {"HSE06": 10.0, "DD-r²SCAN": 8.6, "HISS": 12.0, "r²SCAN": 6.0}}, {"charge": 0, "net_spin_μB": 0, "structure_in_HSE06": "One As lies on a 4-fold site of Ga, with 3 As at 2.47 Å and 1 Ga at 2.49 Å. One Ga lies on a 4-fold site of As, with 3 Ga at 2.39 to 2.40 Å and 1 As at 2.49 Å. Those two atoms are 2.49 Å apart.", "relaxation_energy_eV": {"HSE06": 0.2, "DD-r²SCAN": 0.18, "HISS": 0.24, "r²SCAN": 0.13}, "phonon_energy_meV": {"HSE06": 17, "DD-r²SCAN": 17, "HISS": 18, "r²SCAN": 17}, "Huang_Rhys_factor": {"HSE06": 12.0, "DD-r²SCAN": 10.0, "HISS": 13.0, "r²SCAN": 7.5}}], "electron_capture": {"reaction": "As_Ga–Ga_As(+1) + e⁻ → As_Ga–Ga_As(0)", "centre": "attractive", "energy_released_eV": {"HSE06": 1.17, "DD-r²SCAN": 1.16, "HISS": 1.45, "r²SCAN": 0.92}, "barrier_rests_on_an_extended_curve_in": "r²SCAN", "barrier_on_the_curves_eV": {"HSE06": 0.93, "DD-r²SCAN": 0.99, "HISS": 1.32, "r²SCAN": 0.7}, "Marcus's_barrier_eV": {"HSE06": 1.36, "DD-r²SCAN": 1.59, "HISS": 1.71, "r²SCAN": 1.42}, "emitted_light_eV": {"HSE06": 0.97, "DD-r²SCAN": 0.98, "HISS": 1.2, "r²SCAN": 0.78}, "its_width_at_0_K_eV": {"HSE06": 0.15, "DD-r²SCAN": 0.14, "HISS": 0.16, "r²SCAN": 0.13}, "absorbed_light_that_frees_the_carrier_eV": {"HSE06": 1.32, "HISS": 1.65}, "doubts_on_the_cross_section": "In HSE06 the capture releases over three times its relaxation energy, where one vibration gives far too little, and other routes usually take over. The coupling along the line is very weak, as it is where symmetry forbids it, so other vibrations, or a band just past the edge, may carry the capture. The coupling is that of one of several orbitals of nearly the same energy, so the carrier's own may differ. An attractive centre often captures much faster through its hydrogen-like states.", "direct_multiphonon_cross_section_at_300_K_cm²": {"HSE06": "under 1e-24", "DD-r²SCAN": "under 1e-24", "HISS": "under 1e-24", "r²SCAN": "under 1e-24"}, "in_HSE06": {"coupling_eV_per_u½Å": 0.0, "coupling_taken_at": "As_Ga–Ga_As(0)", "Sommerfeld_factor_at_300_K": 3.2}}, "hole_capture": {"reaction": "As_Ga–Ga_As(0) + h⁺ → As_Ga–Ga_As(+1)", "centre": "neutral", "energy_released_eV": {"HSE06": 0.18, "DD-r²SCAN": 0.19, "HISS": 0.27, "r²SCAN": 0.04}, "barrier_rests_on_an_extended_curve_in": "HSE06, DD-r²SCAN and HISS", "barrier_on_the_curves_eV": {"HSE06": 0.0, "DD-r²SCAN": 0.01, "HISS": 0.01, "r²SCAN": 0.01}, "Marcus's_barrier_eV": {"HSE06": 0.0, "DD-r²SCAN": 0.0, "HISS": 0.0, "r²SCAN": 0.01}, "emitted_light_eV": {"HISS": 0.07}, "absorbed_light_that_frees_the_carrier_eV": {"HSE06": 0.38, "DD-r²SCAN": 0.37, "HISS": 0.51, "r²SCAN": 0.18}, "doubts_on_the_cross_section": "A value over 7.3e-14 cm² passes what s-wave scattering allows at 300 K, so it only shows that the capture is very fast.", "direct_multiphonon_cross_section_at_300_K_cm²": {"HSE06": 8.9e-14, "DD-r²SCAN": 7.1e-14, "HISS": 6.8e-14, "r²SCAN": 2.7e-14}, "its_range_among_the_hybrids_in_decades": 0.1, "in_HSE06": {"coupling_eV_per_u½Å": 0.03, "coupling_taken_at": "As_Ga–Ga_As(+1)", "Sommerfeld_factor_at_300_K": 1.0, "coefficient_at_300_K_cm³_per_s": 1.4e-06, "cross_section_cm²": {"150 K": 1.5e-13, "450 K": 6.2e-14}, "its_activation_energy_near_300_K_eV": -0.02}}, "agreement_between_methods": {"the_level_lies": {"in the gap's lower half": "HSE06, DD-r²SCAN, HISS and r²SCAN"}, "the_lower_barrier_on_the_curves_is": {"the hole's": "HSE06, DD-r²SCAN, HISS and r²SCAN"}, "the_electron's_capture_is": {"inverted": "HSE06, DD-r²SCAN, HISS and r²SCAN"}, "the_hole's_capture_is": {"inverted": "HSE06, DD-r²SCAN and HISS", "not inverted": "r²SCAN"}, "range_of_λ_among_the_hybrids_as_percent_of_its_mean": 33}, "atoms_in_HSE06": {"orbital_that_takes_the_carrier": "By Löwdin's projections at x = 0.5 and one k-point, which can make like atoms differ, it has 20% on Ga1 (mostly p), 10% on Ga4 (mostly p), 10% on Ga3 (mostly p), 6% on As5 (mostly p) and 6% on As8 (mostly p), and 19% on the half of the atoms that is furthest from the defect.", "bonds_and_near_distances_that_change_most_Å_from_+1_to_0": ["Ga4–Ga1 2.491 → 2.394", "Ga3–Ga1 2.491 → 2.394", "Ga5–As5 2.473 → 2.435", "As8–Ga6 2.473 → 2.435", "Ga3–As6 2.447 → 2.481", "Ga4–As7 2.448 → 2.481"], "columns": "atom | place at x = 0, in Å from the defect's middle | move to x = 1, in Å | moments at x = 0 and 1, in μB | Bader charges likewise", "nearest_atoms": ["As1 | -0.74 -0.71 -0.74 | 0.02 0.02 0.02 | 0.01 0.00 | -0.08 -0.04", "Ga1 | 0.74 0.71 0.74 | -0.01 0.05 -0.01 | 0.21 0.00 | 0.12 0.10", "Ga2 | 2.08 -0.76 2.08 | -0.03 0.03 -0.03 | 0.01 0.00 | 0.56 0.55", "As2 | -2.18 -2.16 0.65 | 0.00 0.02 0.00 | 0.01 0.00 | -0.54 -0.56", "As3 | 0.65 -2.16 -2.18 | 0.00 0.02 0.00 | 0.01 0.00 | -0.54 -0.56", "As4 | -2.19 0.67 -2.19 | 0.01 0.01 0.01 | 0.00 0.00 | -0.55 -0.56", "Ga3 | -0.76 2.20 2.05 | -0.01 -0.12 0.00 | 0.12 0.00 | 0.59 0.55", "Ga4 | 2.06 2.20 -0.76 | 0.00 -0.12 -0.01 | 0.12 0.00 | 0.59 0.55", "As5 | -2.13 0.72 3.49 | -0.05 0.01 0.06 | 0.07 0.00 | -0.79 -0.81", "As6 | 0.68 3.55 3.51 | -0.04 -0.02 -0.01 | 0.02 0.00 | -0.80 -0.81", "As7 | 3.51 3.55 0.68 | -0.01 -0.02 -0.04 | 0.02 0.00 | -0.80 -0.81", "As8 | 3.49 0.72 -2.13 | 0.05 0.01 -0.05 | 0.07 0.00 | -0.79 -0.81", "Ga5 | -3.57 2.12 4.92 | -0.03 -0.01 0.03 | 0.02 0.00 | 0.81 0.81", "Ga6 | 4.92 2.12 -3.57 | 0.03 -0.01 -0.03 | 0.02 0.00 | 0.81 0.81"]}, "curves_in_HSE06": {"columns": "x | Q in u½Å | the cell's energy in eV above its own minimum, of As_Ga–Ga_As(+1) | of As_Ga–Ga_As(0). Brackets mark a point that the curve leaves out, as one charge's electrons are changing their state there or before it, and a dash one that wasn't obtained.", "points": ["-4.24 | -10.23 | 2.566 | (3.982)", "-3.04 | -7.34 | 1.382 | 2.699", "-1.97 | -4.75 | 0.594 | 1.536", "-0.96 | -2.32 | 0.144 | 0.701", "0.00 | 0.00 | 0.000 | 0.188", "0.25 | 0.60 | 0.009 | 0.106", "0.50 | 1.21 | 0.037 | 0.048", "0.75 | 1.81 | 0.081 | 0.012", "1.00 | 2.42 | 0.141 | 0.000", "1.85 | 4.48 | (0.438) | 0.143", "2.75 | 6.64 | (0.918) | 0.602", "3.67 | 8.86 | – | 1.394", "4.65 | 11.24 | – | 2.582"]}, "host_crystal": {"primitive_cell_Å": ["2.8340 -2.8341 0.0000", "-2.8340 0.0000 -2.8340", "2.8340 2.8341 0.0000"], "supercell_matrix": [[3, 6, 3], [3, 0, 3], [3, 0, -3]], "nearest_image_Å": 17, "means_over_directions_in_r²SCAN": {"optical_permittivity": 11.67, "static_permittivity": 13.6, "mean_longitudinal_optical_phonon_meV": 36}, "masses_of_one_band_and_valley_in_HSE06": {"electron": {"density_of_states": 0.061, "harmonic_mean": 0.061}, "hole": {"density_of_states": 0.58, "harmonic_mean": 0.13}}}, "notes_on_the_results": {"notes_with_values_in_HSE06_unless_they_name_another_method": ["In this host bonds that should be equal can come out slightly unequal. "]}, "run_times": ["HSE06 relaxation and search for lower electronic states in our DFT code, 3 runs (216 atoms): 29 to 31 s each on one H100.", "HSE06 in our DFT code: both charges' relaxations, the points of both curves, and the searches for lower electronic states (216 atoms): 260 s on one H100.", "HSE06 relaxation of the perfect supercell, and band edges in the primitive cell, in our DFT code (216 atoms): 13 s on one H200.", "HSE06 electron–phonon couplings with the band edges in our DFT code (216 atoms): 171 s on one H100.", "DD-r²SCAN in our DFT code: both charges' relaxations, the points of both curves, and the searches for lower electronic states (216 atoms): 328 s on one H100.", "DD-r²SCAN relaxation of the perfect supercell, and band edges in the primitive cell, in our DFT code (216 atoms): 17 s on one H100.", "HISS in our DFT code: both charges' relaxations, the points of both curves, and the searches for lower electronic states (216 atoms): 292 s on one H100.", "HISS relaxation of the perfect supercell, and band edges in the primitive cell, in our DFT code (216 atoms): 24 s on one H100.", "r²SCAN in our DFT code: both charges' relaxations, the points of both curves, and the searches for lower electronic states (216 atoms): 2,167 s on 32 vCPUs (Intel Xeon 6975P-C).", "r²SCAN relaxation of the perfect supercell, and band edges in the primitive cell, in our DFT code (216 atoms): 34 s on 32 vCPUs (AMD EPYC)."]}